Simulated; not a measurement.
{"formula": "Y3Co2B2N3", "space_group": "I4/mmm", "property": "relaxed structure and formation energy", "method": {"name": "r²SCAN", "program": "dft", "known_error": "On magnetic metals in our tests, it missed measured formation enthalpies by 0.08 eV per atom and volumes by 2% on average. Its competing phases and elements may have used one too. Put on one zero, their energies agreed within 0.13 meV per atom in nine of ten, but about one magnetic run in fifty ended in another state."}, "notes": ["A learned potential took the relaxation's first steps, and DFT finished it. No distortion of lower symmetry was looked for, except any that an order of spins or orbitals brings, so the crystal may be unstable against one.", "The hull is built from a list of measured and predicted phases of these elements, in the same method. Most of those were relaxed by a learned potential and then loosely by DFT, which in a few left the potential's cell as it was.", "In our tests the cohesive energies of 22 transition metals missed by 0.4 eV per atom on average, and a compound carries its elements' errors in proportion.", "The states at the Fermi level are averaged over about 0.1 eV.", "A label such as Y1 counts that element's sites, in the structure's order.", "Our list of phases has no other structure of this formula, so none was compared."], "caution": "Some of these results are doubtful; see the notes after them.", "values": {"formation_energy_eV_per_atom": -1.314, "energy_above_hull_meV_per_atom": 0, "cohesive_energy_eV_per_atom": 6.17, "band_gap_eV": 0.0, "states_at_fermi_level_per_eV_per_atom": 0.2, "unenhanced_sommerfeld_coefficient_mJ_per_K2_per_mol_of_atoms": 0.46, "density_g_per_cm3": 6.26, "volume_Å3_per_atom": 11.9, "magnetic_order": "ferromagnetic", "kind_of_order_is_decided_in_this_method": false, "net_moment_μB_per_formula_unit": 0.17, "dimensions_of_bonding": 3, "is_polar": false, "nearest_neighbours_Å": {"B–N": 1.51, "Co–B": 2.06, "Y–N": 2.35}, "neighbours": {"Y1": "6 N (2 at 2.35 and 4 at 2.44 Å) and 12 Y (4 at 3.46 and 8 at 3.48 Å) [YN₆ octahedron]", "Y2": "5 N (4 at 2.45 and 1 at 2.47 Å), 4 B at 2.81 Å, 4 Co at 3.04 Å and 8 Y (4 at 3.46 and 4 at 3.48 Å) [1 more B at 3.62 Å]", "Co": "4 B at 2.06 Å, 4 Co at 2.44 Å and 4 Y at 3.04 Å [CoB₄ tetrahedron, angles 107 to 114°]", "B": "1 N at 1.51 Å and 4 Co at 2.06 Å", "N1": "6 Y (4 at 2.44 and 2 at 2.47 Å)", "N2": "1 B at 1.51 Å and 5 Y (1 at 2.35 and 4 at 2.45 Å)"}, "lowest_mixture_of_other_formulas": [{"formula": "YCoBN", "space_group": "P4/nmm", "share_of_atoms": 0.8, "formation_energy_eV_per_atom": -1.149, "structure_is_from": "OQMD"}, {"formula": "YN", "space_group": "Fm-3m", "share_of_atoms": 0.2, "formation_energy_eV_per_atom": -1.959, "structure_is_from": "the Materials Project"}], "energy_above_that_mixture_meV_per_atom": -3}, "structure": {"cell": {"a": 3.458, "c": 19.902}, "sites": [["Y", "2a", 0, 0, 0], ["Y", "4e", 0, 0, 0.3758], ["Co", "4d", 0, 0.5, 0.25], ["B", "4e", 0, 0, 0.1939], ["N", "2b", 0, 0, 0.5], ["N", "4e", 0, 0, 0.118]], "relaxed_in": "r²SCAN", "before_relaxation": {"source": "a calculated one from the Alexandria database", "space_group": "I4/mmm", "cell": {"a": 3.486, "c": 19.941}, "sites": [["Y", "2a", 0, 0, 0], ["Y", "4e", 0, 0, 0.3758], ["Co", "4d", 0, 0.5, 0.25], ["B", "4e", 0, 0, 0.194], ["N", "2b", 0, 0, 0.5], ["N", "4e", 0, 0, 0.1183]]}}, "notes_on_the_results": {"notes": ["Through its 6 N, Y1 shares edges with 12 Y, and corners with 4 Y (Y–N–Y 180°). Through its 5 N, Y2 shares edges with 8 Y, and corners with 5 Y (Y–N–Y 174 to 180°). That count leaves out Co and B.", "The formation energy is relative to hcp Y (ferromagnetic in r²SCAN, unlike the real metal; the moments lower that metal by about 40 meV per Y atom), ferromagnetic fcc Co (lower in r²SCAN than its usual form), α-rhombohedral B and N₂ molecules.", "The relaxed crystal is itself among the listed phases, one from Alexandria.", "The magnetic order is undecided, since the lowest states are too close to rank with confidence. DFT often gives a metal weak moments that the real one lacks, so this one's may not be real.", "Its electrons could fill whole bands, but these overlap the next by at least 0.76 eV."]}, "run_times": {"relaxation_and_ground_state": ["The learned potential PET-OMat, first guess at the structure, which DFT may not use (10 atoms): 14 s on 4 vCPUs (AMD EPYC).", "r²SCAN single point, 11 runs (10 atoms): from 10 s (400 k-points, light settings) to 48 s (400 k-points, spin-polarised, light settings) on 4 vCPUs, summing to 4.1 min.", "r²SCAN single point, 8 runs (spin-polarised): from 11 s (10 atoms, 800 k-points) to 39 s (20 atoms, 200 k-points, light settings) on 16 vCPUs (AMD EPYC), summing to 2.8 min.", "r²SCAN relaxation (10 atoms, 324 k-points, spin-polarised, 6 steps): 15 s on 16 vCPUs (AMD EPYC).", "r²SCAN single point (20 atoms, 196 k-points, spin-polarised, light settings): 33 s on 16 vCPUs (AMD EPYC).", "r²SCAN single point with band energies (10 atoms, 800 k-points, bands at 198 k-points, spin-polarised): 17 s on 16 vCPUs (AMD EPYC).", "Together these used 79 vCPU-minutes."]}}